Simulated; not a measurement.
{"formula": "LaMg2Au2Zn2", "space_group": "R-3m", "property": "Bader charges", "method": {"name": "r²SCAN, with Bader's analysis of the density", "program": "our DFT code", "known_error": "In our tests on over 100 crystals, our DFT code's and VASP's mean charges of an element differed by 0.01 e in the median, and by about 0.3 e at most, in perchlorates, where our DFT code's match a calculation with all the electrons."}, "notes": ["A Bader charge is not an oxidation state: in a salt it's usually smaller, and in an alloy it also counts how the atoms share the space.", "Our own script averages the atoms' charges, and gives any maximum of the density on a bond between two like atoms of a non-metal or metalloid to those atoms.", "Electrons between the atoms, as in an electride, count as an atom's unless the density has a maximum there.", "The values leave out spin–orbit coupling."], "values": {"mean_charges_e": {"La": 1.56, "Mg": 1.51, "Au": -2.12, "Zn": -0.17}, "mean_basin_volumes_Å3": {"La": 23.5, "Mg": 7.1, "Au": 34.9, "Zn": 19.6}}, "structure": {"cell": {"a": 4.521, "c": 24.857}, "sites": [["La", "3a", 0, 0, 0], ["Mg", "6c", 0, 0, 0.1344], ["Au", "6c", 0, 0, 0.2469], ["Zn", "6c", 0, 0, 0.4164]], "relaxed_in": "r²SCAN", "starting_structure": "a calculated one from the Alexandria database"}, "ground_state": {"method": "r²SCAN", "program": "our DFT code", "energy_above_hull_meV_per_atom": 40, "magnetic_order": "none"}, "run_times": {"this_property": ["Our DFT code, r²SCAN single point with Bader charges (7 atoms, 722 k-points): 22 s on 4 vCPUs (AMD EPYC)."]}}